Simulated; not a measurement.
{"molecule": "CrMe", "what": "How methylchromium ionises, takes up an electron and breaks into ions, in the gas", "formula": "CH3Cr", "ligands": {"Me": "methyl"}, "about": "Each species is calculated as one molecule in vacuum, in its lowest form found. Molecules are chosen to fill series, and some have never been made.", "series": ["The ions of MMe, in the gas", "The ions of CrX, in the gas", "Ions by the loss of Me from MMe, in the gas", "Ions by the loss of X from CrX, in the gas"], "method": {"program": "PySCF 2.15.1, with density fitting. Our own code converges most of its orbitals, by direct minimisation, moves the atoms, and does some of its sums in a faster order.", "structures": "Relaxed in ωB97X-D3(BJ) and def2-TZVP (def2-SVP on C and H past 12 atoms), with core potentials beyond Kr, and with diffuse s and p functions for an anion. Differences of its forces gave the harmonic vibrations. Hirshfeld's charges and spins rest on spherical, spin-restricted Hartree–Fock atoms in their ground configurations, with fractional fillings.", "search": "A neutral's shapes, conformers and spins were searched with the learned potential OrbMol-v2, and then with DFT. Each ion was relaxed in its likely spins, first in def2-SVP, from the neutral's structure, from forms that the potential proposed and, with up to 8 atoms, from stretched and bent ones. It's the lowest form that any start reached, even if its bonds changed. Other isomers weren't searched for, and may lie lower.", "energies": "Differences of single points on those structures, with all electrons and scalar relativity (X2C), in x2c-TZVPPall with diffuse s, p and d functions (on H, x2c-TZVPall with a diffuse s). Each electronic state is the lowest found in ωB97X-D3(BJ), and the other methods start from it. Open shells are unrestricted, and so is a singlet where that was found to lower it. The main method is ωB97M-V, whose VV10 term is added after convergence, and B2GP-PLYP is a double hybrid. Each species has the spin that is lowest in ωB97M-V, unless all three other functionals put another lower. PBE0, and r²SCAN more so, tend to spread a hole or an extra electron too widely, which makes such ions too stable. An anion counts only if it holds its electron, in ωB97M-V and at its own structure, since the energy of one that doesn't depends on the basis.", "CCSD(T)": "On BHandHLYP's determinant of the same state, in x2c-QZVPPall with diffuse s to f functions (on H, x2c-TZVPPall with diffuse s and p). The empty orbitals are cut to the natural ones with fillings over about 10⁻⁴, and MP2 adds the rest. The valence is correlated, with the outer core of groups 1 to 12 and the filled d shell of groups 13 and 14. It isn't extrapolated to a complete basis.", "shared_terms": "Every method's value includes the same spin–orbit shift, from two-component X2C with Boettger's screening, in a split-valence basis, with 30% exact and 70% non-collinear Slater exchange, whose spin part is scaled where a transition metal's spin would otherwise change. In tests that scaling itself lowered a state by up to 0.14 eV (2% of an ionisation energy), and which states had it isn't recorded. The shift can also miss much of a degenerate level's lowering, which matters most in small radicals of heavy metals. Adiabatic values and thresholds are for 0 K, with the same unscaled zero-point energies. Vertical ones have none. An affinity is positive where the anion lies below the neutral.", "neutrals_whose_search_was_refined_in_PBE0-D3(BJ)_in_dft": ["CH3"]}, "checks_against_measurements": ["On 24 measured vertical ionisation energies of transition metals' compounds (d⁰ and d¹⁰ halides and oxides, metallocenes and two carbonyls), ωB97M-V is off by a mean of 0.22 eV (2.3%), which passes the limit of 5% that was set beforehand, as do its trends. It had no case like this one, so this counts as unchecked.", "On 23 measured adiabatic ionisation energies of transition metals' compounds (small oxides, carbonyls, Cp compounds and three monofluorides), ωB97M-V is off by a mean of 0.22 eV (2.9%), which passes the limit of 5% that was set beforehand, as do its trends. It had no case like this one, so this counts as unchecked.", "On 36 measured adiabatic electron affinities of transition metals' compounds (mostly oxides and carbonyls, with only two halides), ωB97M-V is off by a mean of 0.20 eV (9.8%), which passes the limit of 12% that was set beforehand, as do its trends. It had no case like this one, so this counts as unchecked.", "On 14 measured vertical detachment energies (two thirds of them of metal halides' closed-shell anions), ωB97M-V is off by a mean of 0.13 eV (2.7%), but that is too few to judge. It gave no value for 1 more. Its mean signed error is -2.0%, and its largest is 0.22 eV. Its differences between related molecules are 17% off, and 5 of the 5 that are clearly not zero have the right sign. The other methods' mean errors are PBE0-D3(BJ) 11.1% on 14, r²SCAN-D4 15.0% on 14, B2GP-PLYP-D3(BJ) 5.4% on 14, CCSD(T) 1.2% on 14.", "On 16 measured thresholds of dissociative ionisation (of halomethanes, three hydrides and three carbonyls), ωB97M-V is off by a mean of 0.25 eV (2.1%), which passes the limit of 3% that was set beforehand, as do its trends. It had no case like this one, so this counts as unchecked.", "Vertical affinities and the other thresholds have no check of their own."], "check_of_the_search": "120 of these molecules, of up to 25 atoms, were drawn at random and calculated again from other starts, with twice the search. Of 63 main-group ones, 59 kept their ionisation energies and adiabatic affinity within 0.05 eV (about 0.5% of an ionisation energy), and in 1 a value changed by over 0.2 eV or only one search found the ion. Of 57 with a transition metal, 54 kept their ionisation energies and adiabatic affinity within 0.05 eV (about 0.5% of an ionisation energy), and in none a value changed by over 0.2 eV or only one search found the ion.", "check_in_a_second_code": "Psi4 1.11 repeated ωB97M-V's single points for 56 small molecules drawn at random, from its own first guess and with no search for the electronic state. Of 99 adiabatic ionisation energies and affinities, 88 agree within 0.02 eV (about 0.2% of an ionisation energy, or 1% of an affinity), and 9 differ by over 0.1 eV. In 8 of those Psi4's total energies are the higher, as they would be if it stopped in a higher state. The median difference is 0.3 meV. ", "doubts": ["Some of these results are doubtful; see the notes after them."], "ionisation": {"vertical_ionisation_energy": {"eV": {"ωB97M-V": 7.2, "PBE0-D3(BJ)": 7.4, "r²SCAN-D4": 7.58, "B2GP-PLYP-D3(BJ)": 7.27, "CCSD(T)": 7.31}, "agreement": "They agree on its sign, and span 0.38 eV (5% of ωB97M-V's).", "of_which_eV": {"spin–orbit": 0.0}}, "adiabatic_ionisation_energy": {"eV": {"ωB97M-V": 7.16, "PBE0-D3(BJ)": 7.36, "r²SCAN-D4": 7.53, "B2GP-PLYP-D3(BJ)": 7.23, "CCSD(T)": 7.26}, "agreement": "They agree on its sign, and span 0.37 eV (5% of ωB97M-V's).", "of_which_eV": {"zero-point": 0.0, "spin–orbit": 0.0}}, "the_ion's_relaxation_from_the_neutral's_structure_in_ωB97M-V_eV": -0.04, "the_orbital_that_is_emptied_in_ωB97M-V": {"percent_on": {"Cr 4s": 56, "Cr 3d": 32, "C 2p": 8}, "rms_radius_Å": 1.6, "without_that_electron_it_is_a": "quintet"}}, "attachment": {"vertical_electron_affinity": {"eV": {"ωB97M-V": 0.49, "PBE0-D3(BJ)": 0.35, "r²SCAN-D4": 0.35, "B2GP-PLYP-D3(BJ)": 0.39, "CCSD(T)": 0.56}, "agreement": "They agree on its sign, and span 0.21 eV (43% of ωB97M-V's).", "of_which_eV": {"spin–orbit": 0.0}}, "adiabatic_electron_affinity": {"eV": {"ωB97M-V": 0.52, "PBE0-D3(BJ)": 0.37, "r²SCAN-D4": 0.37, "B2GP-PLYP-D3(BJ)": 0.42, "CCSD(T)": 0.58}, "agreement": "They agree on its sign, and span 0.21 eV (40% of ωB97M-V's).", "of_which_eV": {"zero-point": 0.03, "spin–orbit": 0.0}}, "anion's_vertical_detachment_energy": {"eV": {"ωB97M-V": 0.52, "PBE0-D3(BJ)": 0.37, "r²SCAN-D4": 0.37, "B2GP-PLYP-D3(BJ)": 0.41, "CCSD(T)": 0.58}, "agreement": "They agree on its sign, and span 0.21 eV (40% of ωB97M-V's).", "of_which_eV": {"spin–orbit": 0.0}}, "the_ion's_relaxation_from_the_neutral's_structure_in_ωB97M-V_eV": 0.0, "the_extra_electron's_orbital_in_the_relaxed_anion_in_ωB97M-V": {"percent_on": {"Cr 4s": 76, "beyond the free atoms' filled and partly filled shells": 16}, "rms_radius_Å": 3.0, "without_that_electron_it_is_a": "sextet"}}, "breaking": {"a_threshold_is": "The least energy that an electron has to bring, for two parts at rest in their lowest forms. An ion can appear later than that, since no barrier or rate of breaking is calculated, and attachment happens only at the molecule's resonances, which aren't calculated either. A negative threshold means that the step gives out energy. To break a bond into neutrals or an ion pair, an electron usually has to excite the molecule first, which can take several eV more than the energy given. Only the breaks that are listed were calculated, and another, such as one within a ligand or the loss of H2 or HX, may need less.", "breaks": [{"parts": [{"species": "Cr", "name": "chromium atom", "spins": {"Cr": "septet", "Cr⁺": "sextet", "Cr⁻": "sextet"}, "in_ωB97M-V_eV": {"adiabatic ionisation energy": 6.77, "adiabatic electron affinity": 0.56}}, {"species": "CH3", "name": "methyl radical", "spins": {"CH3": "doublet", "CH3⁺": "singlet", "CH3⁻": "singlet"}, "in_ωB97M-V_eV": {"adiabatic ionisation energy": 9.74, "adiabatic electron affinity": 0.05}}], "thresholds": [{"bond dissociation energy at 0 K": "CrMe → Cr + CH3", "eV": {"ωB97M-V": 1.98, "PBE0-D3(BJ)": 1.87, "r²SCAN-D4": 1.82, "B2GP-PLYP-D3(BJ)": 1.89, "CCSD(T)": 1.99}, "agreement": "They agree on its sign, and span 0.17 eV (9% of ωB97M-V's).", "of_which_eV": {"zero-point": -0.11, "spin–orbit": 0.0}}, {"dissociative ionisation": "e⁻ + CrMe → Cr⁺ + CH3 + 2 e⁻", "eV": {"ωB97M-V": 8.74, "PBE0-D3(BJ)": 8.93, "r²SCAN-D4": 9.19, "B2GP-PLYP-D3(BJ)": 8.65, "CCSD(T)": 8.76}, "agreement": "They agree on its sign, and span 0.54 eV (6% of ωB97M-V's).", "of_which_eV": {"zero-point": -0.11, "spin–orbit": 0.0}, "dissociation_energy_of_CrMe⁺_into_these_in_ωB97M-V_eV": 1.58}, {"dissociative ionisation": "e⁻ + CrMe → Cr + CH3⁺ + 2 e⁻", "eV": {"ωB97M-V": 11.71, "PBE0-D3(BJ)": 11.86, "r²SCAN-D4": 11.98, "B2GP-PLYP-D3(BJ)": 11.66, "CCSD(T)": 11.79}, "agreement": "They agree on its sign, and span 0.32 eV (3% of ωB97M-V's).", "of_which_eV": {"zero-point": -0.07, "spin–orbit": 0.0}, "dissociation_energy_of_CrMe⁺_into_these_in_ωB97M-V_eV": 4.55}, {"dissociative attachment": "e⁻ + CrMe → Cr⁻ + CH3", "eV": {"ωB97M-V": 1.41, "PBE0-D3(BJ)": 1.55, "r²SCAN-D4": 1.5, "B2GP-PLYP-D3(BJ)": 1.42, "CCSD(T)": 1.36}, "agreement": "They agree on its sign, and span 0.19 eV (13% of ωB97M-V's).", "of_which_eV": {"zero-point": -0.11, "spin–orbit": 0.0}, "dissociation_energy_of_CrMe⁻_into_these_in_ωB97M-V_eV": 1.94}, {"dissociative attachment": "e⁻ + CrMe → Cr + CH3⁻", "eV": {"ωB97M-V": 1.92, "PBE0-D3(BJ)": 1.94, "r²SCAN-D4": 1.95, "B2GP-PLYP-D3(BJ)": 1.93, "CCSD(T)": 1.93}, "agreement": "They agree on its sign, and span 0.03 eV (2% of ωB97M-V's).", "of_which_eV": {"zero-point": -0.14, "spin–orbit": 0.0}, "dissociation_energy_of_CrMe⁻_into_these_in_ωB97M-V_eV": 2.45}, {"ion pair": "e⁻ + CrMe → Cr⁺ + CH3⁻ + e⁻", "eV": {"ωB97M-V": 8.69, "PBE0-D3(BJ)": 9.0, "r²SCAN-D4": 9.32, "B2GP-PLYP-D3(BJ)": 8.7, "CCSD(T)": 8.71}, "agreement": "They agree on its sign, and span 0.63 eV (7% of ωB97M-V's).", "of_which_eV": {"zero-point": -0.14, "spin–orbit": 0.0}}]}], "notes": ["In ωB97M-V the lowest dissociative ionisation here is e⁻ + CrMe → Cr⁺ + CH3 + 2 e⁻, at 8.74 eV. It's the lowest in the other methods too.", "In ωB97M-V the lowest dissociative attachment here is e⁻ + CrMe → Cr⁻ + CH3, at 1.41 eV. It's the lowest in the other methods too."]}, "structures": [{"species": "CrMe", "spin": "sextet", "⟨S²⟩_in_ωB97M-V": 8.78, "spins_relaxed": ["doublet", "quartet", "sextet"], "starts_relaxed": {"by the learned potential": 30, "by DFT": 15}, "in_ωB97X-D3(BJ)": {"parts": [{"part": "Cr", "count": 1, "Hirshfeld_charge_e": 0.29, "Hirshfeld_spin": 4.98}, {"part": "Me", "count": 1, "distances_Å": {"Cr–C": 2.063}, "Hirshfeld_charge_e": -0.29, "Hirshfeld_spin": 0.02}], "zero_point_energy_eV": 0.92, "harmonic_wavenumbers_cm⁻¹": "488 536 536 1158 1451 1451 3022 3104 3104", "atoms_Å": "Cr 0.000 0.000 0.000; C 0.939 -0.483 1.772; H 1.070 -1.568 1.863; H 1.930 -0.017 1.830; H 0.353 -0.140 2.632"}}, {"species": "CrMe⁺", "spin": "quintet", "⟨S²⟩_in_ωB97M-V": 6.15, "spins_relaxed": ["singlet", "triplet", "quintet", "septet"], "starts_relaxed": {"by the learned potential": 28, "by DFT": 8}, "in_ωB97X-D3(BJ)": {"parts": [{"part": "Cr", "count": 1, "Hirshfeld_charge_e": 1.02, "Hirshfeld_spin": 4.14}, {"part": "Me", "count": 1, "distances_Å": {"Cr–C": 2.002}, "Hirshfeld_charge_e": -0.02, "Hirshfeld_spin": -0.14}], "zero_point_energy_eV": 0.922, "harmonic_wavenumbers_cm⁻¹": "514 515 522 1175 1418 1418 3034 3140 3140", "atoms_Å": "Cr 0.000 0.000 0.000; C 0.901 -0.466 1.726; H 1.017 -1.554 1.777; H 1.881 0.022 1.752; H 0.278 -0.111 2.553"}}, {"species": "CrMe⁻", "spin": "quintet", "⟨S²⟩_in_ωB97M-V": 6.46, "spins_relaxed": ["singlet", "triplet", "quintet", "septet"], "electronic_energies_of_other_low_spins_over_this_one_eV": {"septet": {"ωB97M-V": 0.31, "PBE0-D3(BJ)": 0.11, "r²SCAN-D4": 0.11, "B2GP-PLYP-D3(BJ)": 0.19}}, "starts_relaxed": {"by the learned potential": 28, "by DFT": 8}, "in_ωB97X-D3(BJ)": {"parts": [{"part": "Cr", "count": 1, "Hirshfeld_charge_e": -0.54, "Hirshfeld_spin": 4.01}, {"part": "Me", "count": 1, "distances_Å": {"Cr–C": 2.11}, "Hirshfeld_charge_e": -0.46, "Hirshfeld_spin": -0.01}], "zero_point_energy_eV": 0.894, "harmonic_wavenumbers_cm⁻¹": "427 469 469 1109 1446 1446 2970 3043 3044", "atoms_Å": "Cr 0.000 0.000 0.000; C 0.950 -0.491 1.819; H 1.089 -1.579 1.918; H 1.943 -0.022 1.893; H 0.359 -0.153 2.685"}}], "notes_on_the_results": {"doubts": ["In the reference determinant of CCSD(T), CrMe⁻ is a mixture of spins (⟨S²⟩ is 6.49, against 6.00 for a pure quintet), which makes CCSD(T) and B2GP-PLYP-D3(BJ) less sure.", "In the reference determinant of B2GP-PLYP-D3(BJ), CrMe⁻ at the neutral's structure is a mixture of spins (⟨S²⟩ is 6.52, against 6.00 for a pure quintet), which makes B2GP-PLYP-D3(BJ) less sure."]}, "run_times": ["search over shapes, conformers and spins, with the learned potential OrbMol-v2 (5 atoms): 21 s on 4 vCPUs (AMD EPYC).", "ωB97X-D3(BJ) relaxations of a neutral species, with its vibrations, and its single points in four functionals and with spin–orbit coupling, and its ions at that structure, its Hartree–Fock orbitals and its dipole in small fields, in PySCF, 3 runs (1 to 5 atoms): 35 to 327 s each on 4 vCPUs (AMD EPYC).", "CCSD(T) in a quadruple-zeta basis, in PySCF, 3 runs (5 atoms): 48 to 180 s each on 8 vCPUs (AMD EPYC).", "search over the ions' shapes, conformers and spins, with the learned potential OrbMol-v2, 2 runs (4 to 5 atoms): 19 to 24 s each on 4 vCPUs (AMD EPYC).", "ωB97X-D3(BJ) relaxations of a cation, with its vibrations, and its single points in four functionals and with spin–orbit coupling, in PySCF, 3 runs (1 to 5 atoms): 17 to 144 s each on 4 vCPUs (AMD EPYC).", "ωB97X-D3(BJ) relaxations of an anion, with its vibrations, and its single points in four functionals and with spin–orbit coupling, in PySCF, 3 runs (1 to 5 atoms): 29 to 325 s each on 4 vCPUs (AMD EPYC).", "CCSD(T) in a quadruple-zeta basis, in PySCF, 6 runs (1 to 4 atoms): 9 to 25 s each on 4 vCPUs (AMD EPYC)."]}